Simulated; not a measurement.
{"formula": "RbNdSe4", "space_group": "P4/nbm", "property": "refractive index and optical absorption", "method": {"name": "r²SCAN+rVV10 by independent particles, moved to HSE06's gap, without excitons, local fields, phonons or spin–orbit coupling", "program": "our DFT code", "known_error": "We have no test with 4f electrons held in the core, and in our tests on 54 other crystals with direct gaps over 1.2 eV, it missed the refractive index measured below the gap by 3% on average."}, "notes": ["Local fields, which are strong in a molecule or a molecular ion, would lower the index most along its bonds, and can halve the birefringence. The 4f electrons of Nd are held in the core, so every transition from or to them is missing, and the real crystal can absorb light below these onsets.", "The onsets share the error of HSE06's gap. In our tests on six semiconductors with 4f electrons in the core, HSE06's gap was narrower than the measured one, mostly an edge of absorption, by 0.35 eV on average and by up to 0.6.", "The remaining notes are on the crystal's structure and ground state.", "Nd is calculated as trivalent, with its 4f electrons held in the core, so their moment and levels are left out. Its PAW file is pslibrary's, regenerated with an added f projector that was set by agreement with VASP."], "caution": "The crystal's structure or ground state is in some doubt; see the notes after the results.", "values": {"refractive_index_at_long_wavelengths": 2.55, "electronic_permittivity": 6.51, "refractive_index_at_589_nm": 2.84, "refractive_index_at_589_nm_by_polarisation": {"across c": 3.05, "along c": 2.37}, "birefringence_at_long_wavelengths": 0.484, "birefringence_at_589_nm": 0.677, "abbe_number": null, "onset_of_direct_absorption_at_1_per_μm_eV": 2.3, "onset_above_band_gap_eV": 0.96, "onset_of_direct_absorption_at_10_per_μm_eV": 2.74, "direct_absorption_at_589_nm_per_μm": 0, "efficiency_of_an_ideal_solar_cell_0.5_μm_thick_by_direct_absorption_percent": 8.4}, "structure": {"origin_choice": 2, "cell": {"a": 6.367, "c": 8.573}, "sites": [["Rb", "2a", 0.25, 0.25, 0], ["Nd", "2b", 0.25, 0.25, 0.5], ["Se", "8m", 0.1169, 0.8831, 0.2926]], "relaxed_in": "r²SCAN+rVV10", "starting_structure": "a calculated one, made by putting other elements into a structure from the Materials Project or the Crystallography Open Database and relaxing it with the learned potential PET-OMat"}, "ground_state": {"method": "r²SCAN+rVV10", "program": "our DFT code", "energy_above_hull_meV_per_atom": 0, "magnetic_order_without_4f_moments": "none"}, "notes_on_the_results": {"notes": ["Every transition is moved up by 0.50 eV, which makes the least direct gap 2.12 eV, as in HSE06. The band gap in HSE06 is 1.34 eV, and without phonons nothing is absorbed between the two.", "The transition across r²SCAN+rVV10's least direct gap, at Γ, is forbidden or nearly so: its Kane energy 2|p|²/m is under 0.01 eV. The first transition at that point whose mean Kane energy is 1 eV or more lies 2.19 eV higher.", "Some polarisation reaches 1 per μm at 2.26 eV, and at 2.54 eV all of them do, a spread of 0.28 eV. By axis, it is first reached at 2.26 eV across c and 2.54 eV along c.", "Up to 9 eV, the mean ε₂, smoothed by 0.1 eV, has peaks of 3.7 at 3.2 eV, 11 at 4.4 eV, 7.5 at 6.6 eV and 6.4 at 7.5 eV.", "The mean index rises by 0.3381 from 656 to 486 nm, for an Abbe number of 5.4, which doesn't count, since the crystal absorbs at or near those wavelengths.", "Sunlight (AM1.5G) offers 35.1 mA/cm² above the band gap of 1.34 eV, of which a film 500 nm thick on a mirror, with no reflection at its front, absorbs 9.1 by direct transitions. With only the radiative loss of a perfect absorber with that gap, a film's efficiency would be 8.4%. With so indirect a gap a real film also absorbs with a phonon's help, as silicon does, and could be far more efficient.", "The remaining notes are on the crystal's structure and ground state.", "At its size, the gap in r²SCAN+rVV10 is typically 20 to 40% too narrow, by our tests, and can be under half the real one."]}, "run_times": {"this_property": ["Our DFT code, HSE06 single point with band energies (12 atoms, 54 k-points, bands at 6 k-points): 6.6 min on 16 vCPUs (Intel Xeon).", "Our DFT code, r²SCAN+rVV10 single point with independent-particle optics (12 atoms, 96 k-points, 48-point k-mesh for the optics, 156 bands, k·p interpolation between the k-points): 1.8 min on 4 vCPUs (Intel Xeon).", "Our DFT code, r²SCAN+rVV10 single point with independent-particle optics (12 atoms, 96 k-points, 1 k-point for the optics, 33 empty bands): 45 s on 4 vCPUs (Intel Xeon).", "Together these used 1.9 vCPU-hours."]}}